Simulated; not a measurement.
{"series": "A molecule breaks one of a surface atom's bonds (the etchant: HF; the surface: α-cristobalite SiO₂(101) with 4.9 single silanols per nm²; the site: 1; the bond: to *O (a back bond); the atom's end groups: F₃; the atom's bonds to the solid: 1; the earlier steps: 2 × HF; the reacting element: Sn)", "what_changes": "the proton's relay", "about": "These values are gathered from the members' own records, and the series may have further members that aren't given here. A pair of members is compared in the methods that have both. The methods disagree on it if two put it in opposite orders, each by more than any stated margin, and it's otherwise too close to tell if one is within that margin. Signs are counted likewise. A percentage is null where the mean size is within the margin. Agreement between methods doesn't show that they're right.", "quantities": [{"quantity": "the adsorption energy, in eV", "methods_and_checks": ["Plane-wave PAW DFT on slabs in VASP 6.6.1, with no zero-point terms. A learned potential proposed the structures, r²SCAN+rVV10 converged them, and any other method is a single point on those. Where 17 saddles from the same search were set against experiments, mostly for small molecules on silicon and metals, r²SCAN+rVV10's energy from the gas was off by 0.38 eV on average (70% of their mean size), and too low in 16. Against seven measured activation energies of eliminations from silanes, halodisilanes and germanes in the gas, r²SCAN+rVV10 with zero-point terms was off by 0.18 eV on average (8%), and missed our mark on the changes between like reactions (0.28 eV off, or about 100% of their mean size). On those molecules ωB97M-V (7%) and CCSD(T) (5%) met our marks. The highest step of one atom's removal didn't predict the measured activation energies of eight whole etches of Si and SiO₂, and missed our mark. Three of those, all by halogens or their atoms, had a stage for which no path to a stable product was found, and the other five were off by 0.8 eV on average (about 80%). These checks, and any counts of repeated searches, are from calculations in our DFT code, another code. The quickest 26 of 28 steps that were searched afresh in both codes had the same sort of outcome, though in one a search found only a part of the path. Their r²SCAN+rVV10 barriers and other energies differed by a mean 0.018 eV (under 2%), and by at most 0.05 eV but for two reaction energies (0.13 and 0.28 eV), whose searches probably found different products. The other 2 weren't compared. RPBE has no dispersion term, so can put a state that dispersion binds, as it does a large adsorbed molecule, far too high. The methods' agreement is therefore also counted without it. A value “on a cluster” is a hybrid's on the slab, corrected to the named method on a cluster that is cut from it, and so isn't independent of that hybrid's."], "members": [{"member": "H₂O", "note": "Its own record lists a doubt. Its path starts with one bond already parted, for which no saddle was located. In its adsorbed complex a proton is shared or has passed to a base.", "r²SCAN+rVV10": -1.75, "HSE06-D3(BJ)": -1.59, "rev-vdW-DF2": -1.63, "RPBE": -0.97, "ωB97M-V on a cluster": -1.49}, {"member": "none", "r²SCAN+rVV10": -0.7, "HSE06-D3(BJ)": -0.63, "rev-vdW-DF2": -0.61, "RPBE": -0.38, "ωB97M-V on a cluster": -0.6}], "agreement": {"margin": 0.03, "all methods but RPBE and ωB97M-V on a cluster": {"on_each_member's_sign": {"agree": 2, "disagree": 0}, "on_each_pair's_order": {"agree": 1, "disagree": 0}}, "all methods": {"on_each_member's_sign": {"agree": 2, "disagree": 0}, "on_each_pair's_order": {"agree": 1, "disagree": 0}}, "HSE06-D3(BJ) against r²SCAN+rVV10": {"on_each_member's_sign": {"agree": 2, "disagree": 0}, "on_each_pair's_order": {"agree": 1, "disagree": 0}, "mean_difference": 0.115, "mean_absolute_difference_as_percent_of_the_mean_size": 9.4, "mean_absolute_difference_in_changes_between_members_as_percent_of_their_mean_size": 8.6}, "rev-vdW-DF2 against r²SCAN+rVV10": {"on_each_member's_sign": {"agree": 2, "disagree": 0}, "on_each_pair's_order": {"agree": 1, "disagree": 0}, "mean_difference": 0.105, "mean_absolute_difference_as_percent_of_the_mean_size": 8.6, "mean_absolute_difference_in_changes_between_members_as_percent_of_their_mean_size": 2.9}, "RPBE against r²SCAN+rVV10": {"on_each_member's_sign": {"agree": 2, "disagree": 0}, "on_each_pair's_order": {"agree": 1, "disagree": 0}, "mean_difference": 0.55, "mean_absolute_difference_as_percent_of_the_mean_size": 44.9, "mean_absolute_difference_in_changes_between_members_as_percent_of_their_mean_size": 43.8}, "ωB97M-V on a cluster against r²SCAN+rVV10": {"on_each_member's_sign": {"agree": 2, "disagree": 0}, "on_each_pair's_order": {"agree": 1, "disagree": 0}, "mean_difference": 0.18, "mean_absolute_difference_as_percent_of_the_mean_size": 14.7, "mean_absolute_difference_in_changes_between_members_as_percent_of_their_mean_size": 15.2}}}, {"quantity": "the reaction energy, in eV", "methods_and_checks": ["Plane-wave PAW DFT on slabs in VASP 6.6.1, with no zero-point terms. A learned potential proposed the structures, r²SCAN+rVV10 converged them, and any other method is a single point on those. Where 17 saddles from the same search were set against experiments, mostly for small molecules on silicon and metals, r²SCAN+rVV10's energy from the gas was off by 0.38 eV on average (70% of their mean size), and too low in 16. Against seven measured activation energies of eliminations from silanes, halodisilanes and germanes in the gas, r²SCAN+rVV10 with zero-point terms was off by 0.18 eV on average (8%), and missed our mark on the changes between like reactions (0.28 eV off, or about 100% of their mean size). On those molecules ωB97M-V (7%) and CCSD(T) (5%) met our marks. The highest step of one atom's removal didn't predict the measured activation energies of eight whole etches of Si and SiO₂, and missed our mark. Three of those, all by halogens or their atoms, had a stage for which no path to a stable product was found, and the other five were off by 0.8 eV on average (about 80%). These checks, and any counts of repeated searches, are from calculations in our DFT code, another code. The quickest 26 of 28 steps that were searched afresh in both codes had the same sort of outcome, though in one a search found only a part of the path. Their r²SCAN+rVV10 barriers and other energies differed by a mean 0.018 eV (under 2%), and by at most 0.05 eV but for two reaction energies (0.13 and 0.28 eV), whose searches probably found different products. The other 2 weren't compared. RPBE has no dispersion term, so can put a state that dispersion binds, as it does a large adsorbed molecule, far too high. The methods' agreement is therefore also counted without it. A value “on a cluster” is a hybrid's on the slab, corrected to the named method on a cluster that is cut from it, and so isn't independent of that hybrid's. A relay comes back unchanged, so it can't change this energy. Any differences here only show which forms of the surface and the product each case's search found."], "members": [{"member": "H₂O", "note": "Its own record lists a doubt. In its adsorbed complex a proton is shared or has passed to a base. It's to the lowest product found. The path's own is +1.21 eV in r²SCAN+rVV10.", "r²SCAN+rVV10": 1.05, "HSE06-D3(BJ)": 0.96, "rev-vdW-DF2": 0.73, "RPBE": -0.19}, {"member": "none", "note": "It's to the lowest product found. The path's own is +1.14 eV in r²SCAN+rVV10.", "r²SCAN+rVV10": 1.04, "HSE06-D3(BJ)": 0.96, "rev-vdW-DF2": 0.73, "RPBE": -0.19}], "agreement": {"margin": 0.03, "all methods but RPBE": {"on_each_member's_sign": {"agree": 2, "disagree": 0}, "on_each_pair's_order": {"agree": 0, "disagree": 0, "too_close_to_tell": 1}}, "all methods": {"on_each_member's_sign": {"agree": 0, "disagree": 2}, "on_each_pair's_order": {"agree": 0, "disagree": 0, "too_close_to_tell": 1}}, "HSE06-D3(BJ) against r²SCAN+rVV10": {"on_each_member's_sign": {"agree": 2, "disagree": 0}, "on_each_pair's_order": {"agree": 0, "disagree": 0, "too_close_to_tell": 1}, "mean_difference": -0.085, "mean_absolute_difference_as_percent_of_the_mean_size": 8.1, "mean_absolute_difference_in_changes_between_members_as_percent_of_their_mean_size": null}, "rev-vdW-DF2 against r²SCAN+rVV10": {"on_each_member's_sign": {"agree": 2, "disagree": 0}, "on_each_pair's_order": {"agree": 0, "disagree": 0, "too_close_to_tell": 1}, "mean_difference": -0.315, "mean_absolute_difference_as_percent_of_the_mean_size": 30.1, "mean_absolute_difference_in_changes_between_members_as_percent_of_their_mean_size": null}, "RPBE against r²SCAN+rVV10": {"on_each_member's_sign": {"agree": 0, "disagree": 2}, "on_each_pair's_order": {"agree": 0, "disagree": 0, "too_close_to_tell": 1}, "mean_difference": -1.23, "mean_absolute_difference_as_percent_of_the_mean_size": 118.2, "mean_absolute_difference_in_changes_between_members_as_percent_of_their_mean_size": null}}}]}